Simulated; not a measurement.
{"formula": "NaFeO2", "space_group": "P4_12_12", "property": "dielectric response", "method": {"name": "r²SCAN+U (U = 2.5 eV on Fe) finite displacements for the vibrations and the Born charges, by forces and Berry phases, and HSE06 perturbation theory for the electronic permittivity, at 0 K, in its magnetic order", "program": "dft", "known_error": "In our tests of this method on magnetic insulators in which HSE06 gave a value, most of them with a U, the electronic permittivity was typically 5% from the measured one (12 crystals, whose mean errors reached 10%), and the static one typically 7% (15, many measured at room temperature, whose mean errors reached 21%)."}, "notes": ["Perturbation theory here doesn't take r²SCAN with spin, so the electronic permittivity is HSE06's, on the same structure.", "The indices and the reflectance, at normal incidence, hold well below the gap and above the vibrations, and the polarisability is by Clausius and Mossotti's relation. A single permittivity is a mean over directions, and the single index and the reflectance follow from the mean electronic permittivity. The principal indices are listed lowest first, and the birefringence is their spread.", "Tensors have x along a and y in the plane of a and b, and a Born tensor is that of the atom at its site's listed position, with a row for each direction of the field.", "The listed frequencies are harmonic, at Γ and transverse, with each degenerate set given once. Stability away from Γ wasn't calculated.", "The static permittivity is for a cell that keeps its shape, so it leaves out any part from a piezoelectric strain.", "The remaining notes are on the crystal's structure and ground state.", "A real form can lie above another if it is made at high pressure or temperature. DFT can also misrank two forms, as r²SCAN puts rutile above anatase, and hcp Co above bcc.", "In our tests on oxides, the gap in r²SCAN with a U missed measured ones by 0.5 eV on average, and was about as often too wide as too narrow.", "r²SCAN+U can choose the wrong magnetic order, or give one to a crystal that really has none."], "structure": {"cell": {"a": 5.562, "c": 7.185}, "sites": [["Na", "4a", 0.198, 0.198, 0], ["Fe", "4a", 0.8141, 0.8141, 0], ["O", "8b", 0.1464, 0.7783, 0.9636]], "relaxed_in": "r²SCAN+U (U = 2.5 eV on Fe)", "starting_structure": "a calculated one from the Materials Project"}, "values": {"static_permittivity": 7.05, "electronic_permittivity": 3.45, "ionic_permittivity": 3.6, "refractive_index": 1.86, "principal_refractive_indices": [1.826, 1.873, 1.873], "birefringence": 0.046, "reflectance_below_the_gap": 0.09, "electronic_polarisability_Å3_per_formula_unit": 5.96, "static_permittivity_tensor": [[7.67, 0, 0], [0, 7.67, 0], [0, 0, 5.8]], "electronic_permittivity_tensor": [[3.51, 0, 0], [0, 3.51, 0], [0, 0, 3.34]], "born_charges_e": [{"site": "Na", "mean": 1.06, "tensor": [[1.05, 0.03, 0.07], [0.03, 1.05, -0.07], [0, 0, 1.07]]}, {"site": "Fe", "mean": 2.78, "tensor": [[2.83, 0.11, 0.43], [0.11, 2.83, -0.43], [-0.33, 0.33, 2.68]]}, {"site": "O", "mean": -1.92, "tensor": [[-2.73, 0.33, 0.78], [0.18, -1.15, -0.1], [0.89, -0.37, -1.88]]}], "infrared_active_frequencies_cm-1": [110, 148, 150, 189, 225, 239, 252, 271, 283, 299, 320, 412, 472, 497, 619, 637, 731], "permittivity_that_each_adds": [0.0, 0.02, 0.75, 0.01, 0.19, 0.09, 0.09, 0.15, 0.02, 0.42, 0.03, 0.44, 0.21, 0.0, 0.41, 0.77, 0.01], "other_optical_frequencies_cm-1": [54, 129, 156, 159, 165, 198, 210, 244, 281, 298, 340, 419, 446, 465, 633, 635, 740], "highest_polar_longitudinal_frequency_cm-1": 756}, "ground_state": {"method": "r²SCAN+U", "program": "dft", "energy_above_hull_meV_per_atom": 10, "magnetic_order": "antiferromagnetic"}, "notes_on_the_results": {"notes": ["Of the 3.60 that the ions add to the mean permittivity, 0.77 comes from the vibration at 637 cm⁻¹ (kinetic energy 86% O and 14% Fe), 0.75 from that at 150 cm⁻¹ (87% Na) and 0.44 from that at 412 cm⁻¹ (76% O and 20% Fe). The polar vibrations' mean frequency, weighted by what each adds and taken over inverse squares, is 258 cm⁻¹.", "The lowest optical vibration's kinetic energy is 51% Na, 27% O and 22% Fe, and the highest one's 100% O.", "For comparison, the crystal was relaxed again and calculated wholly in PBEsol, with a U of 3.5 eV on Fe. Its volume there is the same. Its gap on the k-mesh is then 2.84 eV. That gives a mean electronic permittivity of 4.24 and a static one of 8.03, with the lowest vibration at 50 cm⁻¹. That relaxation, and any run in PBEsol with phonons or Berry phases, count in this record's times, but not in its values.", "The remaining notes are on the crystal's structure and ground state.", "The crystal lies 10 meV per atom above another structure of this formula, one from the Materials Project in space group R-3m."]}, "run_times": {"this_property": ["r²SCAN+U finite-difference Γ-point phonons with their ground state (16 atoms, 36 k-points, spin-polarised): 1.7 min on 16 vCPUs (AMD EPYC).", "r²SCAN+U single point with Berry-phase polarisation (16 atoms, 4×4×4 k-mesh, spin-polarised): 35 s on 4 vCPUs (Intel Xeon).", "r²SCAN+U single point with Berry-phase polarisation, 12 runs (16 atoms, 4×4×4 k-mesh, spin-polarised): 9 to 31 s each on 16 vCPUs, summing to 3.5 min.", "HSE06 single point (16 atoms, 18 k-points, spin-polarised): 52 s on 16 vCPUs (Intel Xeon).", "HSE06 DFPT permittivity and Born charges with their ground state (16 atoms, 18 k-points, further k-points of its own for the field's response, spin-polarised): 11 min on 16 vCPUs (Intel Xeon).", "PBEsol+U single point, 2 runs (16 atoms, spin-polarised): 11 s (36 k-points) and 27 s (192 k-points) on 4 vCPUs (AMD EPYC).", "PBEsol+U relaxation (16 atoms, 36 k-points, spin-polarised, 5 steps): 23 s on 4 vCPUs (AMD EPYC).", "PBEsol+U single point with band energies, 2 runs (16 atoms, 192 k-points, spin-polarised): 15 s (bands at 20 k-points) and 19 s (bands at 55 k-points) on 16 vCPUs (AMD EPYC).", "PBEsol+U single point with band energies (16 atoms, 192 k-points, bands at 10 k-points, spin-polarised): 36 s on 4 vCPUs (AMD EPYC).", "PBEsol+U DFPT Γ-point phonons, permittivity and Born charges with their ground state (16 atoms, 64 k-points, further k-points of its own for the field's response, spin-polarised): 3.0 min on 16 vCPUs (Intel Xeon).", "Together these used 5.6 vCPU-hours."]}}